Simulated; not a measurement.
{"formula": "RbBiO2", "space_group": "C2/c", "property": "lattice thermal conductivity", "of": {"temperature_K": 300}, "method": {"name": "the phonons' Boltzmann equation with three-phonon, four-phonon and isotope scattering, and wave-like tunnelling between branches, on forces from r²SCAN", "program": "The DFT code, phono3py 4.13 and FourPhonon 1.3, with our own scripts for the force constants", "known_error": "In our test of r²SCAN near 300 K on 7 crystals with such strongly damped phonons, it was typically a factor of 1.4 from the measured value, and mostly too low."}, "notes": ["The crystal is taken as perfectly ordered, and any mixing of its elements on one kind of site, as in a solid solution, would usually lower the conductivity, and greatly if their masses differ widely.", "The conductivity is a mean over directions, for the perfect lattice as it is at 0 K, whether or not that survives to this temperature.", "The force constants were fitted to the forces in 178 randomly displaced supercells, with Born charges found by perturbation theory with r²SCAN.", "The strongest bonds set the cubic forces' share, which says little of a loosely held atom.", "The carriers' medians are weighted by the heat that each mode carries, and that of the free path needn't be the product of the other two. These medians follow whichever modes still carry the heat, so more scattering can raise them.", "The carriers' speed along a direction is only its part that way, and the figures that name no direction are of the mean.", "Branches are counted from the lowest at each wavevector.", "The phonons' mesh has 1,386 wavevectors, and a listed mode's share of the heat is that of all its equivalent wavevectors together. The modes nearest Γ also stand for the longer waves that the mesh misses, so their shares, and those of the lowest frequencies, depend on the mesh.", "Tunnelling between branches is in the conductivity, and is left out of the shares of the heat and of the medians.", "Wavevectors q are in the reciprocal axes of the conventional cell. After ≡ comes the shortest equivalent one.", "The vibrations are calculated without spin–orbit coupling, which can shift them with such heavy atoms."], "caution": "Some of these results are doubtful; see the notes after them.", "values": {"conductivity_W_per_m_K": 2.0, "conductivity_by_axis_W_per_m_K": {"a": 2.0, "b": 0.91, "c": 3.2}, "principal_conductivities_W_per_m_K": [0.91, 1.8, 3.2], "isotopically_pure_conductivity_W_per_m_K": 2.0, "conductivity_in_100_nm_grains_W_per_m_K": 1.4, "conductivity_by_axis_within_one_100_nm_grain_W_per_m_K": {"a": 1.5, "b": 0.64, "c": 2.3}, "frequency_below_which_heat_is_carried_in_100_nm_grains_cm-1": {"50%": 37, "90%": 352}, "percent_of_heat_by_the_lowest_three_branches_in_100_nm_grains": 71, "lattice_thermal_diffusivity_mm2_per_s": 1.2, "isochoric_heat_capacity_MJ_per_m3_K": 1.7, "heat_carriers": {"median_free_path_nm": 27, "median_speed_km_per_s": 1.7, "median_lifetime_ps": 16, "percent_of_heat_capacity_that_carries_half_the_heat": 1.0}, "heat_carriers_along_the_best_direction": {"median_speed_km_per_s": 1.6, "median_lifetime_ps": 15, "percent_of_heat_capacity_that_carries_half_the_heat": 0.66}, "heat_carriers_along_the_worst_direction": {"median_speed_km_per_s": 0.96, "median_lifetime_ps": 19, "percent_of_heat_capacity_that_carries_half_the_heat": 0.39}, "frequency_below_which_heat_is_carried_cm-1": {"50%": 29, "90%": 280}, "percent_of_heat_by_frequency_cm-1": {"0 to 50": 78, "50 to 100": 5, "100 to 150": 2, "150 to 200": 1, "200 to 250": 2, "250 to 300": 4, "300 to 350": 2, "350 to 400": 1, "400 to 450": 0, "450 to 500": 3, "over 500": 3}, "percent_of_heat_by_branch": {"1": 23, "2": 25, "3": 31, "4": 1, "5": 1, "6": 1, "7 to 24": 19}, "modes_that_carry_the_most_heat": [{"branch": 3, "at": "q = (1/9, 0, −1/11)", "equivalent_wavevectors": 2, "frequency_cm-1": 20, "speed_km_per_s": 3.7, "lifetime_ps": 87, "percent_of_heat": 4.0}, {"branch": 3, "at": "q = (1/9, 1/7, −1/11)", "equivalent_wavevectors": 4, "frequency_cm-1": 23, "speed_km_per_s": 3.3, "lifetime_ps": 44, "percent_of_heat": 2.9}, {"branch": 3, "at": "q = (1/9, 0, 0)", "equivalent_wavevectors": 2, "frequency_cm-1": 18, "speed_km_per_s": 3.2, "lifetime_ps": 69, "percent_of_heat": 2.4}, {"branch": 3, "at": "q = (0, 1/7, 1/11)", "equivalent_wavevectors": 4, "frequency_cm-1": 25, "speed_km_per_s": 3.3, "lifetime_ps": 32, "percent_of_heat": 2.0}, {"branch": 3, "at": "q = (1/9, 1/7, 0)", "equivalent_wavevectors": 4, "frequency_cm-1": 20, "speed_km_per_s": 2.9, "lifetime_ps": 41, "percent_of_heat": 2.0}, {"branch": 3, "at": "q = (0, 1/7, 0)", "equivalent_wavevectors": 2, "frequency_cm-1": 11, "speed_km_per_s": 1.9, "lifetime_ps": 120, "percent_of_heat": 1.7}, {"branch": 3, "at": "q = (0, 0, 1/11)", "equivalent_wavevectors": 2, "frequency_cm-1": 23, "speed_km_per_s": 3.6, "lifetime_ps": 34, "percent_of_heat": 1.5}, {"branch": 2, "at": "q = (0, 0, 1/11)", "equivalent_wavevectors": 2, "frequency_cm-1": 13, "speed_km_per_s": 2.2, "lifetime_ps": 90, "percent_of_heat": 1.5}], "heat_capacity_weighted_anharmonic_linewidth_percent_of_frequency": 4.6, "cubic_forces_at_classical_thermal_displacements_percent_of_harmonic": 21, "four_phonon_percent_of_heat_carrying_phonons_scattering": 11, "tunnelling_percent_of_conductivity": 7}, "structure": {"cell": {"a": 8.089, "b": 8.503, "c": 5.982, "beta": 123.83}, "sites": [["Rb", "4e", 0, 0.1345, 0.25], ["Bi", "4e", 0, 0.5971, 0.25], ["O", "8f", 0.1818, 0.4403, 0.2149]], "relaxed_in": "r²SCAN", "starting_structure": "a calculated one from the Materials Project"}, "ground_state": {"method": "r²SCAN", "program": "dft", "energy_above_hull_meV_per_atom": 0, "magnetic_order": "none"}, "notes_on_the_results": {"notes": ["The direction of the lowest principal value lies along b.", "The conductivity would be 12% higher without four-phonon scattering, and 1% lower in the relaxation-time approximation.", "Our own correction for the longest sound waves, which phono3py's mesh samples poorly, gives 11% of the conductivity.", "The grains' walls are taken to scatter every phonon. The conductivity in grains includes 0.14 W/(m K) of tunnelling, which was calculated again with the walls' scattering added to the modes' widths. The values by axis within one grain include tunnelling.", "Tunnelling isn't calculated again for the mean values without four-phonon scattering and with one isotope of each element, but is held at 0.14 W/(m K).", "By the fitted force constants, the lowest optical mode at Γ is 60 cm⁻¹, with 90% of its kinetic energy on Bi; and the lowest mode of the waves that double the cell, at the zone-boundary point q = (1, 0, 0) ≡ (0, 1, 0), is 29 cm⁻¹, with 72% of its kinetic energy on Bi and 18% on Rb. Under 40 cm⁻¹ the fit can be off by tens of cm⁻¹, and can hide a weak instability. A mode can be low because its atoms are heavy, so these shares needn't show which atom is held most loosely.", "At 300 K its phonons are strongly damped. Heat then also shifts their frequencies, which is left out, and can change the value by a third or more.", "A separate calculation of its harmonic spectrum, by frozen waves, found no imaginary mode at its own wavevectors.", "The remaining notes are on the crystal's structure and ground state.", "Without spin–orbit coupling, a wide gap in r²SCAN of an oxide of Bi is typically within about 10% of the measured edge of absorption."]}, "run_times": {"this_property": ["Drawing of randomly displaced supercells: 2 s on 4 vCPUs (AMD EPYC).", "r²SCAN single point, 168 runs: from 8 s (24 atoms, 6 k-points) to 28 s (32 atoms, 12 k-points) on 4 vCPUs (AMD EPYC), summing to 49 min.", "r²SCAN single point, 14 runs (40 atoms): from 6 s to 12 s (both of those: 9 k-points) on 16 vCPUs (AMD EPYC), summing to 2.3 min.", "r²SCAN DFPT permittivity and Born charges with their ground state (8 atoms, 80 k-points, further k-points of its own for the field's response): 12 s on 16 vCPUs (AMD EPYC).", "phono3py and FourPhonon, phonon Boltzmann transport with three-phonon scattering and randomly sampled four-phonon processes, after a fit of force constants to given forces (8 atoms, 1,386 three-phonon q-points): 6.2 min on 16 vCPUs (Intel Xeon).", "Together these used 5.6 vCPU-hours."]}}